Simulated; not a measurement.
{"formula": "BaSr2Au8Sn3", "space_group": "C2/m", "property": "plasma frequency and Fermi velocity", "method": {"name": "r²SCAN", "program": "The DFT code and BoltzTraP2 26.3.1", "known_error": "In our tests on 28 metals, its plasma frequencies missed the measured ones by 13% in the median and were mostly too high, most of all in the magnets Fe and FeSn, at 1.7 and 2.6 times the measured."}, "notes": ["BoltzTraP2 interpolated the bands from 11012 irreducible k-points. The sums over the Fermi surface are at 300 K, without spin–orbit coupling. The plasma frequency is Drude's, unscreened. All electrons are taken to have one mean free path λ, which isn't calculated. Correlations that make electrons heavier are left out."], "values": {"plasma_frequency_eV": 3.8, "rms_fermi_velocity_1e5_m_per_s": 5.82, "resistivity_times_mean_free_path_1e-16_ohm_m2": 21.0, "lowest_plasma_frequency_eV": 3.11, "highest_plasma_frequency_eV": 4.43, "resistivity_times_mean_free_path_along_best_axis_1e-16_ohm_m2": 15.6, "resistivity_times_mean_free_path_along_worst_axis_1e-16_ohm_m2": 28.4}, "structure": {"cell": {"a": 17.495, "b": 4.671, "c": 9.784, "beta": 122.92}, "sites": [["Ba", "2a", 0, 0, 0], ["Sr", "4i", 0.3002, 0, 0.3411], ["Au", "4i", 0.1215, 0, 0.3949], ["Au", "4i", 0.1373, 0, 0.8376], ["Au", "4i", 0.3497, 0, 0.7273], ["Au", "4i", 0.4912, 0, 0.3031], ["Sn", "2c", 0, 0, 0.5], ["Sn", "4i", 0.3259, 0, 0.9821]], "relaxed_in": "r²SCAN", "starting_structure": "a calculated one, made by putting other elements into a structure from the Materials Project or the Crystallography Open Database and relaxing it with the learned potential PET-OMat"}, "ground_state": {"method": "r²SCAN", "program": "dft", "energy_above_hull_meV_per_atom": 19, "magnetic_order": "none"}, "notes_on_the_results": {"notes": ["The plasma frequency is 4.43 eV along b, 3.73 at 6° from c and 3.11 at 6° from the normal to the bc plane, with a root mean square of 3.80. On their own k-mesh, these sums have 0.39 states per eV and atom at the Fermi level.", "The resistivity times λ is 15.6 × 10⁻¹⁶ Ω m² along b, 22.9 at 5° from c and 28.4 at 5° from the normal to the bc plane, with a harmonic mean of 21.0."]}, "run_times": {"this_property": ["r²SCAN single point with band energies, 30 runs (14 atoms, 135 k-points): from 25 s (bands at 69 k-points) to 3.0 min (bands at 786 k-points) on 16 vCPUs, summing to 41 min.", "BoltzTraP2, band interpolation and Boltzmann transport, 4 runs (14 atoms, 8 bands): from 3 s (69 irreducible k-points) to 10 s (1,440 irreducible k-points) on 4 vCPUs, summing to 24 s.", "BoltzTraP2, band interpolation and Boltzmann transport, 2 runs (14 atoms, 8 bands): 44 s (4,087 irreducible k-points) and 8.5 min (11,012 irreducible k-points) on 32 vCPUs (AMD EPYC).", "Together these used 16 vCPU-hours."]}}